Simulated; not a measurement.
{"formula": "Cd5TeS4", "space_group": "I-4m2", "property": "lattice thermal conductivity", "of": {"temperature_K": 300}, "method": {"name": "the phonons' Boltzmann equation with three-phonon, four-phonon and isotope scattering, and wave-like tunnelling between branches, on forces from r²SCAN+rVV10", "program": "The DFT code, phono3py 4.13 and FourPhonon 1.3, with our own scripts for the force constants", "known_error": "In our test of r²SCAN near 300 K on 44 crystals that are bonded in three dimensions, it lay typically 13% above single crystals' measured values and 50% above polycrystals', and one in ten was off by a factor of 2."}, "notes": ["Te and S are ordered here on sites with like surroundings, over which a real sample may mix them at random. The conductivity is the ordered model's. Scattering by disorder is left out, so the disordered alloy's may be several times lower, above all where it mixes unlike masses.", "The conductivity is a mean over directions, for the perfect lattice as it is at 0 K, whether or not that survives to this temperature.", "The force constants were fitted to the forces in 128 randomly displaced supercells, with Born charges found by perturbation theory with r²SCAN.", "The strongest bonds set the cubic forces' share, which says little of a loosely held atom.", "The carriers' medians are weighted by the heat that each mode carries, and that of the free path needn't be the product of the other two. These medians follow whichever modes still carry the heat, so more scattering can raise them.", "Branches are counted from the lowest at each wavevector.", "The phonons' mesh has 1,014 wavevectors, and a listed mode's share of the heat is that of all its equivalent wavevectors together. The modes nearest Γ also stand for the longer waves that the mesh misses, so their shares, and those of the lowest frequencies, depend on the mesh. The four-phonon rates are sampled at random, so the lifetime and share of a mode that is scattered mostly that way can be far off.", "Tunnelling between branches is in the conductivity, and is left out of the shares of the heat and of the medians.", "The grains' walls are taken to scatter every phonon. The values by axis within one grain have the bulk crystal's tunnelling.", "An element's sites are numbered in the order in which the structure lists them.", "Wavevectors q are in the reciprocal axes of the conventional cell.", "The values leave out spin–orbit coupling.", "The remaining notes are on the crystal's structure and ground state.", "Without spin–orbit coupling, a narrow gap in r²SCAN+rVV10 of a compound of Sb, Te, Hg or Tl can be too wide as well as too narrow.", "With spin–orbit coupling a gap in r²SCAN+rVV10 is usually too narrow, so it needn't be nearer the real one than the gap without."], "caution": "Some of these results are doubtful; see the notes after them.", "values": {"conductivity_W_per_m_K": 3.5, "conductivity_by_axis_W_per_m_K": {"a": 4.0, "b": 4.0, "c": 2.4}, "isotopically_pure_conductivity_W_per_m_K": 3.6, "conductivity_in_100_nm_grains_W_per_m_K": 2.3, "conductivity_by_axis_within_one_100_nm_grain_W_per_m_K": {"a": 2.8, "b": 2.8, "c": 1.3}, "frequency_below_which_heat_is_carried_in_100_nm_grains_cm-1": {"50%": 47, "90%": 106}, "percent_of_heat_by_the_lowest_three_branches_in_100_nm_grains": 35, "lattice_thermal_diffusivity_mm2_per_s": 2.4, "isochoric_heat_capacity_MJ_per_m3_K": 1.45, "heat_carriers": {"median_free_path_nm": 30, "median_speed_km_per_s": 1.5, "median_lifetime_ps": 19, "percent_of_heat_capacity_that_carries_half_the_heat": 2.0}, "frequency_below_which_heat_is_carried_cm-1": {"50%": 34, "90%": 92}, "percent_of_heat_by_frequency_cm-1": {"0 to 20": 23, "20 to 40": 34, "40 to 60": 21, "60 to 80": 10, "80 to 100": 4, "100 to 120": 4, "over 120": 4}, "percent_of_heat_by_branch": {"1": 19, "2": 21, "3": 11, "4": 5, "5": 5, "6": 3, "7 to 30": 35}, "modes_that_carry_the_most_heat": [{"branch": 2, "at": "q = (1/13, 0, 0)", "equivalent_wavevectors": 4, "frequency_cm-1": 13, "speed_km_per_s": 2.2, "lifetime_ps": 180, "percent_of_heat": 3.4}, {"branch": 3, "at": "q = (0, 0, 1/3)", "equivalent_wavevectors": 2, "frequency_cm-1": 13, "speed_km_per_s": 3.6, "lifetime_ps": 250, "percent_of_heat": 3.1}, {"branch": 1, "at": "q = (1/13, 0, 1/3)", "equivalent_wavevectors": 8, "frequency_cm-1": 10, "speed_km_per_s": 1.7, "lifetime_ps": 150, "percent_of_heat": 2.8}, {"branch": 2, "at": "q = (1/13, 1/13, 1/3)", "equivalent_wavevectors": 8, "frequency_cm-1": 21, "speed_km_per_s": 2.0, "lifetime_ps": 92, "percent_of_heat": 2.0}, {"branch": 2, "at": "q = (2/13, 0, 1/3)", "equivalent_wavevectors": 8, "frequency_cm-1": 23, "speed_km_per_s": 2.3, "lifetime_ps": 84, "percent_of_heat": 1.9}, {"branch": 2, "at": "q = (1/13, 0, 1/3)", "equivalent_wavevectors": 8, "frequency_cm-1": 11, "speed_km_per_s": 1.5, "lifetime_ps": 140, "percent_of_heat": 1.9}, {"branch": 3, "at": "q = (1/13, 0, 0)", "equivalent_wavevectors": 4, "frequency_cm-1": 24, "speed_km_per_s": 3.8, "lifetime_ps": 32, "percent_of_heat": 1.8}, {"branch": 2, "at": "q = (1/13, 1/13, 0)", "equivalent_wavevectors": 4, "frequency_cm-1": 18, "speed_km_per_s": 1.8, "lifetime_ps": 180, "percent_of_heat": 1.8}], "heat_capacity_weighted_anharmonic_linewidth_percent_of_frequency": 1.5, "cubic_forces_at_classical_thermal_displacements_percent_of_harmonic": 24, "four_phonon_percent_of_heat_carrying_phonons_scattering": 28, "tunnelling_percent_of_conductivity": 3}, "structure": {"cell": {"a": 4.256, "c": 29.538}, "sites": [["Cd", "2a", 0, 0, 0], ["Cd", "4e", 0, 0, 0.1896], ["Cd", "4e", 0, 0, 0.4056], ["Te", "2c", 0, 0.5, 0.25], ["S", "4f", 0, 0.5, 0.0472], ["S", "4f", 0, 0.5, 0.6418]], "relaxed_in": "r²SCAN+rVV10", "starting_structure": "a calculated one from the Materials Project"}, "ground_state": {"method": "r²SCAN+rVV10", "program": "dft", "energy_above_hull_meV_per_atom": 23, "magnetic_order": "none"}, "notes_on_the_results": {"notes": ["The conductivity would be 55% higher without four-phonon scattering, and 3% lower in the relaxation-time approximation.", "Our own correction for the longest sound waves, which phono3py's mesh samples poorly, gives 8% of the conductivity.", "Tunnelling isn't calculated again for the mean values without four-phonon scattering, with one isotope of each element and in grains, but is held at 0.11 W/(m K).", "By the fitted force constants, the lowest optical mode at Γ is 28 cm⁻¹, moving the atoms mostly perpendicular to c, with 68% of its kinetic energy on Cd (56% on Cd2) and 24% on Te; and the lowest mode of the waves that double the cell, at the zone-boundary point q = (0, 0, 1), is 19 cm⁻¹, moving the atoms mostly perpendicular to c, with 67% of its kinetic energy on Cd (29% on Cd2 and 24% on Cd3), 22% on Te and 11% on S. Under 40 cm⁻¹ the fit can be off by tens of cm⁻¹, and can hide a weak instability.", "The fitted force constants give no imaginary phonon.", "Its harmonic spectrum, by frozen waves, leaves it unsettled whether any mode is imaginary.", "The remaining notes are on the crystal's structure and ground state.", "Learned potentials relaxed some other structures of this formula and put them higher, and DFT didn't calculate them, so one may still be lower."]}, "run_times": {"this_property": ["Drawing of randomly displaced supercells: 1 s on 4 vCPUs (AMD EPYC).", "r²SCAN+rVV10 single point, 132 runs: from 9 s (40 atoms, 4 k-points) to 44 s (50 atoms, 18 k-points) on 16 vCPUs, summing to 38 min.", "r²SCAN DFPT permittivity and Born charges with their ground state (10 atoms, 100 k-points, 675-point k-mesh for the density and further k-points of its own for the field's response): 73 s on 16 vCPUs (AMD EPYC).", "phono3py and FourPhonon, phonon Boltzmann transport with three-phonon scattering and randomly sampled four-phonon processes, after a fit of force constants to given forces (10 atoms, 1,014 three-phonon q-points): 6.1 min on 16 vCPUs (AMD EPYC).", "Together these used 12 vCPU-hours."]}}